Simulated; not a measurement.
{"series": "F (off-centre in a vacancy of Co) paired with another guest in fcc-Co", "what_changes": "the other guest", "about": "These values are gathered from the members' own records, and the series may have further members that aren't given here. A pair of members is compared in the methods that have both. The methods disagree on it if two put it in opposite orders, each by more than any stated margin, and it's otherwise too close to tell if one is within that margin. Signs are counted likewise. A percentage is null where the mean size is within the margin. Agreement between methods doesn't show that they're right.", "quantities": [{"quantity": "the greatest binding energy among the forms calculated, positive where the two attract, in eV", "methods_and_checks": ["Plane-wave PAW DFT in VASP 6.6.1, at 0 K and with no zero-point energy, in one periodic supercell of the ideal crystal. The learned potential PET-MAD proposed starts, and r²SCAN relaxed them. PBEsol and RPBE are single points on those structures, scaled to each one's own volume, and might themselves prefer others. All three share r²SCAN's corrections for a denser k-mesh and for elastic images. Against five measured pairs of substitutional metals in Cu and Ag, r²SCAN's mean error is 0.03 eV (29%), and it missed our mark on their differences, so close members may be out of order. It binds six measured pairs with interstitial guests in Nb and Ta 8 to 80% too weakly, which met our mark for two interstitials, and missed it for an interstitial with a substitutional guest. Compounds haven't been checked. In three tests in Al and Cu, a larger cell moved r²SCAN's values by 0.001 to 0.08 eV (2 to 60%). r²SCAN overstates cobalt's moment, which may shift these energies. In this host it often binds close pairs with C or N far more strongly than the other two methods, by enough to change the sign."], "members": [{"member": "Mn (in place of Co)", "note": "r²SCAN's are 2.05 Å apart. Its own record lists doubts.", "r²SCAN": 0.188, "PBEsol": 0.27, "RPBE": 0.276}, {"member": "O (between the sites)", "note": "r²SCAN's are 2.43 Å apart. Its own record lists doubts.", "r²SCAN": 1.232, "PBEsol": 1.159, "RPBE": 1.038}], "agreement": {"margin": 0.02, "all methods": {"on_each_member's_sign": {"agree": 2, "disagree": 0}, "on_each_pair's_order": {"agree": 1, "disagree": 0}}, "PBEsol against r²SCAN": {"on_each_member's_sign": {"agree": 2, "disagree": 0}, "on_each_pair's_order": {"agree": 1, "disagree": 0}, "mean_difference": 0.0045, "mean_absolute_difference_as_percent_of_the_mean_size": 10.9, "mean_absolute_difference_in_changes_between_members_as_percent_of_their_mean_size": 14.8}, "RPBE against r²SCAN": {"on_each_member's_sign": {"agree": 2, "disagree": 0}, "on_each_pair's_order": {"agree": 1, "disagree": 0}, "mean_difference": -0.053, "mean_absolute_difference_as_percent_of_the_mean_size": 19.9, "mean_absolute_difference_in_changes_between_members_as_percent_of_their_mean_size": 27.0}}}, {"quantity": "the binding energy of the closest form calculated (r²SCAN's lowest of any within 0.15 Å of the least distance), positive where the two attract, in eV", "methods_and_checks": ["Plane-wave PAW DFT in VASP 6.6.1, at 0 K and with no zero-point energy, in one periodic supercell of the ideal crystal. The learned potential PET-MAD proposed starts, and r²SCAN relaxed them. PBEsol and RPBE are single points on those structures, scaled to each one's own volume, and might themselves prefer others. All three share r²SCAN's corrections for a denser k-mesh and for elastic images. Against five measured pairs of substitutional metals in Cu and Ag, r²SCAN's mean error is 0.03 eV (29%), and it missed our mark on their differences, so close members may be out of order. It binds six measured pairs with interstitial guests in Nb and Ta 8 to 80% too weakly, which met our mark for two interstitials, and missed it for an interstitial with a substitutional guest. Compounds haven't been checked. In three tests in Al and Cu, a larger cell moved r²SCAN's values by 0.001 to 0.08 eV (2 to 60%). r²SCAN overstates cobalt's moment, which may shift these energies. In this host it often binds close pairs with C or N far more strongly than the other two methods, by enough to change the sign."], "members": [{"member": "Mn (in place of Co)", "note": "r²SCAN's are 2.05 Å apart. Its own record lists doubts.", "r²SCAN": 0.188, "PBEsol": 0.27, "RPBE": 0.276}, {"member": "O (between the sites)", "note": "r²SCAN's are 2.43 Å apart. Its own record lists doubts.", "r²SCAN": 1.232, "PBEsol": 1.159, "RPBE": 1.038}], "agreement": {"margin": 0.02, "all methods": {"on_each_member's_sign": {"agree": 2, "disagree": 0}, "on_each_pair's_order": {"agree": 1, "disagree": 0}}, "PBEsol against r²SCAN": {"on_each_member's_sign": {"agree": 2, "disagree": 0}, "on_each_pair's_order": {"agree": 1, "disagree": 0}, "mean_difference": 0.0045, "mean_absolute_difference_as_percent_of_the_mean_size": 10.9, "mean_absolute_difference_in_changes_between_members_as_percent_of_their_mean_size": 14.8}, "RPBE against r²SCAN": {"on_each_member's_sign": {"agree": 2, "disagree": 0}, "on_each_pair's_order": {"agree": 1, "disagree": 0}, "mean_difference": -0.053, "mean_absolute_difference_as_percent_of_the_mean_size": 19.9, "mean_absolute_difference_in_changes_between_members_as_percent_of_their_mean_size": 27.0}}}]}